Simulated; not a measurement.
{"subject": "Diffusion of one Ru adatom at a B step (with a triangular microfacet), with Al in every third site of its edge, of Ru(0001)", "series": ["Ru adatoms at a B step (with a triangular microfacet) of Ru(0001), with a solute in its edge, in which the solute changes"], "substrate": "The cell has AlRu₁₀₇ and one adatom, in 8.07 × 19.12 Å at 90°, and is 24.6 Å high. It was cut from the hcp crystal (a = 2.691 Å in PBEsol, and r²SCAN+rVV10's c/a of 1.577), with close-packed rows along x, and its lowest 54 atoms are held. The slab is the vicinal (1 0 -1 8) face, whose straight steps have no kinks and lie only four or five rows apart. The added element's arrangement is a chosen model, and wasn't compared with others, such as mixed, clustered or misfitted ones. The clean slab was relaxed in each semilocal method, also from one random shake, which found nothing lower by over 0.02 eV. No other reconstruction was tried, whatever the real face does.", "method": {"PBEsol": "Plane-wave PAW in the DFT code, with a cutoff of 420 eV (the middle of a smooth one), 4 × 2 k-points shifted off Γ, Gaussian smearing of 0.15 eV extrapolated to zero, and a dipole correction. Spin is collinear, with a free moment. Each site and saddle is converged to 0.03 eV/Å on DFT's own forces, and each saddle's DFT curvature along its path is negative or nearly zero, unless a doubt says otherwise. Forces had an SCF tolerance of 1e-6 eV an atom, which is looser than the default. Each energy had the default, and the program's search for lower electronic states. In a magnetic slab that search keeps the order of the slab's moments.", "r²SCAN+rVV10": "Converged in the same way at its own lattice constant (+0.2%), with a cutoff of 450 eV. Its points began at PBEsol's, and it had no search of its own for other sites or paths.", "RPBE": "Converged in the same way at its own lattice constant (+1.6%), with a cutoff of 420 eV. Its points began at PBEsol's, and it had no search of its own for other sites or paths.", "search": "The learned potential PET-MAD-S v1.6.0 and then PET-OMAD-S v1.0.0, corrected to this case's 47 PBEsol points, proposed the structures. From 31 unlike places it found 15 sites and traced 10 paths between sites, and 6 exchanges with one surface atom, of which DFT followed the lowest if it came within about 0.6 eV of the hops. Every energy here is DFT's, but which sites a saddle joins, and the stability of each point in other directions, rest on that corrected potential.", "left_out": "The energies have no zero-point or thermal part, and no spin–orbit coupling. The cell is neutral, and the surface has no defects but those named."}, "known_errors": ["Against 5 measured barriers along steps, r²SCAN+rVV10's median error is 35% (0.27 eV), and against 10 measured Ehrlich–Schwoebel barriers it is 0.15 eV (120% of their mean size), with 0.68 eV the worst. PBEsol's are 39% and 136%, and RPBE's 30% and 98%. Always guessing the median measured value would err by 18% and 0.05 eV (44%), so both miss our marks. It was noticed afterwards that one measured descent probably counts from a trap at the step's brink. Counted so, r²SCAN+rVV10's median error falls to 0.10 eV (85%), which still misses. Real steps have kinks, at which descent can be easier. On flat faces, mostly of metals, r²SCAN+rVV10's barriers have a median error of 26% against 87 measurements, which misses our mark of 20%.", "Against 26 measured adsorption energies of metal atoms, nearly all on metals, r²SCAN+rVV10's median error is 26% (0.53 eV; always guessing the measured median gives 15%), and it binds too strongly in 21. That misses our mark of 10%.", "A harder search from other starts, begun on another potential, was made for 7 random cases of this sort (1 slower one had not ended, and may do worse). It changed none of 27 barriers by over 0.03 eV, and 1 more had a value in only one of the searches. Rearranged structures are only met by chance, and it met one over 0.1 eV below the usual search's lowest in none of those cases.", "In 4 random cases at steps, one more layer with a finer k-mesh and more vacuum changed barriers by a mean of 0.02 eV (4% of their mean size) and at most 0.05 eV, and adsorption energies by a mean of 0.01 eV (1% or less of their mean size) and at most 0.01 eV. It changed one case's Ehrlich–Schwoebel barriers by more, from +0.09 to -0.06 eV by a hop, and from -0.07 to -0.16 by exchange. Wider terraces weren't tried. "], "meanings": "An adsorption energy is from the clean slab and the free atom, and is negative where the atom binds. The terrace's hop runs along the step, between the first and second rows behind the edge's own. A barrier for descending counts from the lowest site at the brink, or from the terrace's if the brink has none. An Ehrlich–Schwoebel barrier is the descent's saddle less that of the terrace's hop. In an exchange the adatom takes the place of an atom of the edge, and pushes it out to the step's foot. Exchange on the terrace and along the foot isn't covered, though on some (100) faces it is the terrace's easier move.", "doubts": ["Some of these results are doubtful; see the notes after them."], "energies_eV": {"barrier for hopping along the step's foot": {"PBEsol": 0.781, "r²SCAN+rVV10": 0.746, "RPBE": 0.611}, "barrier for descending by a hop": {"PBEsol": 0.817, "r²SCAN+rVV10": 0.715, "RPBE": 0.693}, "barrier for descending by exchange": {"PBEsol": 0.233, "r²SCAN+rVV10": 0.241, "RPBE": 0.312}, "energy at the step's foot, from the terrace": {"PBEsol": -0.566, "r²SCAN+rVV10": -0.578, "RPBE": -0.355}, "adsorption energy at the step's foot": {"PBEsol": -6.799, "r²SCAN+rVV10": -5.801, "RPBE": -5.13}}, "agreement_between_methods": ["The barrier for hopping along the step's foot spans 0.170 eV among these 3 methods, or 24% of their mean size.", "The adsorption energy at the step's foot spans 1.669 eV among these 3 methods, or 28% of their mean size.", "Of descent by a hop and descent by exchange, descent by exchange is lower in PBEsol, r²SCAN+rVV10 and RPBE.", "They agree on the sign of each energy that more than one of them gives."], "rates_per_second": {"about": "At 25, 100, 250 and 400 °C, for crossing one copy of that saddle from the site that its barrier counts from, by transition-state theory with no tunnelling or recrossing. Every method takes PBEsol's prefactors, which treat the adatom alone, on a held slab, as a quantum harmonic oscillator. The prefactors haven't been checked against measurements, and an error of 0.1 eV in a barrier changes a rate 49-fold at 25 °C and 5.6-fold at 400 °C.", "hopping on the terrace": {"prefactor": "3.5e12, 3.5e12, 3.5e12, 3.5e12 (from vibrations of 3.5, 3.7 and 6.6 THz at the site, and 4.1 and 6.2 THz across the saddle)", "PBEsol": "1.1e-2, 8.7e0, 1.8e4, 1.3e6", "r²SCAN+rVV10": "7.6e1, 1.0e4, 2.9e6, 6.5e7", "RPBE": "2.1e-1, 9.6e1, 1.0e5, 4.8e6", "fastest_over_slowest": "7.1e3, 1.2e3, 1.6e2, 51"}, "hopping along the step's foot": {"prefactor": "1.5e12, 1.5e12, 1.5e12, 1.5e12 (from vibrations of 1.9, 3.5 and 6.1 THz at the site, and 4.8 and 5.8 THz across the saddle)", "PBEsol": "9.2e-2, 4.1e1, 4.4e4, 2.1e6", "r²SCAN+rVV10": "3.6e-1, 1.2e2, 9.6e4, 3.8e6", "RPBE": "6.9e1, 8.2e3, 1.9e6, 3.9e7", "fastest_over_slowest": "7.5e2, 2.0e2, 43, 19"}, "descending by a hop": {"prefactor": "2.6e12, 2.6e12, 2.6e12, 2.6e12 (from vibrations of 3.0, 3.5 and 6.5 THz at the site, and 4.2 and 6.5 THz across the saddle)", "PBEsol": "4.0e-2, 2.4e1, 3.5e4, 2.0e6", "r²SCAN+rVV10": "2.1e0, 5.7e2, 3.3e5, 1.1e7", "RPBE": "5.0e0, 1.1e3, 5.4e5, 1.7e7", "fastest_over_slowest": "1.2e2, 47, 16, 8.5"}, "descending by exchange": {"prefactor": "3.5e12, 3.5e12, 3.5e12, 3.5e12 (assumed to be that for hopping on the terrace, so these rates may be tenfold off or more)", "PBEsol": "4.0e8, 2.5e9, 2.0e10, 6.2e10", "r²SCAN+rVV10": "3.0e8, 1.9e9, 1.7e10, 5.4e10", "RPBE": "1.9e7, 2.1e8, 3.4e9, 1.6e10", "fastest_over_slowest": "22, 12, 5.8, 3.9"}}, "sites_and_saddles_in_PBEsol": {"terrace site": {"nearest_neighbours_A": "1 Ru at 2.34, 2 Ru at 2.37", "distance_beyond_the_edge's_row_A": -3.71, "height_over_the_edge's_row_A": 1.72, "most_displaced_atom_of_the_slab": "Ru, by 0.19 Å", "adatom's_Bader_charge_e": -0.06, "adatom's_Hirshfeld_moment_muB": 0.0, "change_in_the_work_function_eV": -0.26, "atoms_around_the_adatom_A": "Ru 0.00 0.00 0.00; Ru 0.00 2.00 -1.23; Ru -1.45 -0.53 -1.79; Ru 1.45 -0.53 -1.79; Ru 2.68 1.78 -1.31; Ru -2.68 1.78 -1.31; Ru 0.00 -2.74 -2.35; Ru 0.00 0.77 -3.65"}, "saddle on the terrace": {"nearest_neighbours_A": "2 Ru at 2.29, 1 Ru at 2.66", "distance_beyond_the_edge's_row_A": -3.24, "height_over_the_edge's_row_A": 1.74, "most_displaced_atom_of_the_slab": "Ru, by 0.28 Å", "adatom's_Bader_charge_e": -0.06, "adatom's_Hirshfeld_moment_muB": 0.0, "change_in_the_work_function_eV": -0.25, "adatom's_rough_share_of_the_motion_along_the_path": 0.89, "atoms_around_the_adatom_A": "Ru 0.00 0.00 0.00; Ru 0.58 -1.05 -1.95; Ru -1.01 1.55 -1.36; Ru 1.82 1.39 -1.35; Ru -2.21 -0.92 -1.92; Ru 0.46 3.60 -0.96; Ru 3.20 -0.90 -1.95; Ru -0.87 0.33 -3.75; Ru -3.60 1.35 -1.46; Ru -0.87 -3.18 -2.49; Ru 0.45 2.59 -3.26; Ru 1.81 0.32 -3.78"}, "site at the brink": {"energy_over_the_terrace_site_eV": 0.315, "nearest_neighbours_A": "2 Ru at 2.35, 1 Al at 2.39", "distance_beyond_the_edge's_row_A": -1.4, "height_over_the_edge's_row_A": 1.71, "most_displaced_atom_of_the_slab": "Al, by 0.26 Å", "adatom's_Bader_charge_e": -0.55, "adatom's_Hirshfeld_moment_muB": 0.0, "change_in_the_work_function_eV": -0.24, "atoms_around_the_adatom_A": "Ru 0.00 0.00 0.00; Ru -1.42 -0.51 -1.80; Ru 1.42 -0.51 -1.80; Al 0.00 2.02 -1.27; Ru -2.75 1.74 -1.34; Ru 2.75 1.74 -1.34; Ru 0.00 -2.72 -2.34; Ru 0.00 0.80 -3.69"}, "saddle of the descent by a hop": {"energy_over_the_terrace_site_eV": 1.132, "nearest_neighbours_A": "2 Ru at 2.26", "distance_beyond_the_edge's_row_A": 0.85, "height_over_the_edge's_row_A": 1.51, "most_displaced_atom_of_the_slab": "Ru, by 0.16 Å", "adatom's_Bader_charge_e": -0.04, "adatom's_Hirshfeld_moment_muB": 0.52, "cell's_moment_muB": 0.59, "change_in_the_work_function_eV": -0.23, "adatom's_rough_share_of_the_motion_along_the_path": 0.94, "atoms_around_the_adatom_A": "Ru 0.00 0.00 0.00; Ru -1.47 -0.50 -1.64; Ru 1.47 -0.50 -1.64; Ru 0.00 -2.65 -2.10; Ru 0.00 0.86 -3.38; Al 4.04 -0.47 -1.56; Ru 2.69 -2.75 -2.14; Ru -2.69 -2.75 -2.14"}, "saddle of the descent by exchange": {"energy_over_the_terrace_site_eV": 0.548, "nearest_neighbours_A": "1 Al at 2.37, 2 Ru at 2.40", "distance_beyond_the_edge's_row_A": -0.77, "height_over_the_edge's_row_A": 1.26, "most_displaced_atom_of_the_slab": "Al, by 1.16 Å, with its neighbours 1 Ru at 2.37, 2 Ru at 2.48, 1 Ru at 2.83 Å", "adatom's_Bader_charge_e": -0.59, "adatom's_Hirshfeld_moment_muB": 0.0, "change_in_the_work_function_eV": -0.15, "adatom's_rough_share_of_the_motion_along_the_path": 0.43, "atoms_around_the_adatom_A": "Ru 0.00 0.00 0.00; Al 0.00 2.20 -0.87; Ru -1.42 -1.19 -1.53; Ru 1.42 -1.19 -1.53; Ru 2.69 1.01 -1.02; Ru -2.69 1.01 -1.02; Ru 0.00 0.09 -3.33; Ru 1.41 2.38 -2.90; Ru -1.41 2.38 -2.90; Ru 0.00 -3.45 -2.05"}, "site at the step's foot": {"energy_over_the_terrace_site_eV": -0.566, "nearest_neighbours_A": "1 Ru at 2.47, 2 Ru at 2.48, 1 Ru at 2.65, 1 Ru at 2.66", "distance_beyond_the_edge's_row_A": 2.4, "height_over_the_edge's_row_A": -0.13, "most_displaced_atom_of_the_slab": "Ru, by 0.11 Å", "adatom's_Bader_charge_e": -0.06, "adatom's_Hirshfeld_moment_muB": 0.0, "change_in_the_work_function_eV": -0.06, "atoms_around_the_adatom_A": "Ru 0.00 0.00 0.00; Ru 0.01 -1.08 -2.22; Ru -1.38 1.23 -1.65; Ru 1.39 1.23 -1.65; Ru -1.28 -2.29 -0.40; Ru 1.30 -2.29 -0.40; Ru -2.71 -1.01 -2.18; Ru 2.72 -1.01 -2.18; Ru 0.01 3.54 -1.21; Ru 0.01 0.95 -3.90"}, "saddle along the step's foot": {"energy_over_the_terrace_site_eV": 0.215, "nearest_neighbours_A": "1 Ru at 2.36, 1 Al at 2.36, 2 Ru at 2.65", "distance_beyond_the_edge's_row_A": 2.12, "height_over_the_edge's_row_A": -0.01, "most_displaced_atom_of_the_slab": "Al, by 0.31 Å", "adatom's_Bader_charge_e": -0.5, "adatom's_Hirshfeld_moment_muB": 0.0, "change_in_the_work_function_eV": -0.09, "adatom's_rough_share_of_the_motion_along_the_path": 0.92, "atoms_around_the_adatom_A": "Ru 0.00 0.00 0.00; Ru 0.00 1.52 -1.80; Al 0.00 -2.35 -0.30; Ru 1.31 -0.72 -2.19; Ru -1.31 -0.72 -2.19; Ru 2.73 -2.03 -0.44; Ru -2.73 -2.03 -0.44; Ru 2.69 1.53 -1.77; Ru -2.69 1.53 -1.77; Ru 0.00 -3.04 -2.80"}}, "clean_surface": {"work_function_eV": {"PBEsol": 4.83, "r²SCAN+rVV10": 4.8, "RPBE": 4.54}, "largest_Hirshfeld_moment_of_an_atom_muB": {"PBEsol": 0.0, "r²SCAN+rVV10": 0.92, "RPBE": 0.0}}, "free_atom": {"moment_muB": {"PBEsol": 4.0, "r²SCAN+rVV10": 4.0, "RPBE": 4.0}}, "notes_on_the_results": {"doubts": ["For the saddle on the terrace, the program warned in r²SCAN+rVV10 that a lower magnetic order may exist.", "For the terrace site, saddle on the terrace, saddle of the descent by a hop and site at the step's foot, the program warned in r²SCAN+rVV10 that it couldn't confirm the electronic state as the lowest.", "The methods give the adatom unlike spins at its lowest site, with 0.0 μB in PBEsol, 1.7 μB in r²SCAN+rVV10 and 0.0 μB in RPBE.", "The clean slab is magnetic in r²SCAN+rVV10 (up to 0.92 μB on an atom), but not in PBEsol and RPBE. That magnetism may be an error of the functional, which its values then carry."]}, "run_times": ["r²SCAN+rVV10 relaxation of a bulk metal in the DFT code (2 atoms): 12 s on 8 vCPUs (AMD EPYC).", "r²SCAN+rVV10 relaxation of a clean slab (108 atoms): 6,914 s on 16 vCPUs (AMD EPYC).", "PBEsol relaxation of a bulk metal in the DFT code (2 atoms): 8 s on 8 vCPUs (AMD EPYC).", "PBEsol relaxation of a clean slab, 2 runs (108 atoms): 169 to 546 s each on 16 vCPUs (AMD EPYC).", "search for sites and paths on the learned potential PET-MAD-S v1.6.0 (109 atoms): 1,380 s on 8 vCPUs (AMD EPYC).", "PBEsol single points that steer the search in the DFT code, 11 runs (109 atoms): 352 to 553 s each on 16 vCPUs (AMD EPYC).", "search for sites and paths on the learned potential PET-OMAD-S v1.0.0, corrected to the DFT points so far, 3 runs (109 atoms): 339 to 644 s each on 8 vCPUs (AMD EPYC).", "PBEsol points that settle a minimum, and its search for lower states, in the DFT code, 3 runs (109 atoms): 896 to 1,131 s each on 16 vCPUs (AMD EPYC).", "PBEsol points that settle a saddle, and its search for lower states, in the DFT code, 6 runs (109 atoms): 1,069 to 2,046 s each on 16 vCPUs (AMD EPYC).", "PBEsol single point of a clean slab, with the search for lower states, in the DFT code (108 atoms): 493 s on 16 vCPUs (AMD EPYC).", "PBEsol states of a free atom in the DFT code (1 atoms): 14 s on 8 vCPUs (AMD EPYC).", "PBEsol single points for the adatom's vibrations in the DFT code, 6 runs (109 atoms): 394 to 1,055 s each on 16 vCPUs (AMD EPYC).", "r²SCAN+rVV10 single point of a clean slab, with the search for lower states, in the DFT code (108 atoms): 8,946 s on 16 vCPUs (AMD EPYC).", "r²SCAN+rVV10 states of a free atom in the DFT code (1 atoms): 40 s on 8 vCPUs (AMD EPYC).", "r²SCAN+rVV10 points that settle a minimum, and its search for lower states, in the DFT code, 3 runs (109 atoms): 1,180 to 4,582 s each on 32 vCPUs (AMD EPYC).", "r²SCAN+rVV10 points that settle a saddle, and its search for lower states, in the DFT code, 6 runs (109 atoms): 1,497 to 14,160 s each on 32 vCPUs (AMD EPYC, Intel Xeon).", "RPBE relaxation of a bulk metal in the DFT code (2 atoms): 8 s on 8 vCPUs (AMD EPYC).", "RPBE relaxation of a clean slab, 2 runs (108 atoms): 247 to 835 s each on 16 vCPUs (AMD EPYC).", "RPBE single point of a clean slab, with the search for lower states, in the DFT code (108 atoms): 827 s on 16 vCPUs (AMD EPYC).", "RPBE states of a free atom in the DFT code (1 atoms): 16 s on 8 vCPUs (AMD EPYC).", "RPBE points that settle a minimum, and its search for lower states, in the DFT code, 3 runs (109 atoms): 824 to 1,921 s each on 16 vCPUs (AMD EPYC).", "RPBE points that settle a saddle, and its search for lower states, in the DFT code, 6 runs (109 atoms): 711 to 4,283 s each on 16 vCPUs (AMD EPYC)."]}